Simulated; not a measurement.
{"formula": "CrFeCoSi", "space_group": "F-43m", "property": "orbital make-up of the electronic states", "method": {"name": "r²SCAN, with Löwdin's projections of the states", "program": "our DFT code", "known_error": "In our tests on 61 crystals, our DFT code and VASP agreed within 0.05 eV on a centre and 1 point on a share nine times in ten, but another choice of orbitals often changes a share by 10 to 60% of itself, and typically moves a centre by 0.1 eV, or by 0.3 for an early metal's d and 0.7 for a metal's p."}, "notes": ["Our DFT code projects the states on free atoms' orbitals, made orthogonal by Löwdin's method, and our own script averages over energy, so counts and shares are approximate.", "A shell's centre is the mean energy of the middle 80% of its filled states, over all its element's atoms, and its marks are the means around their 10% and 90% points. Its count includes its share of the bonds, so a formally empty shell has one too.", "Energies are from the Fermi level, and states are counted down to −12 eV, or −17 for Cr 3d and Si 3p. A shell may have gaps between its marks, so its centre is a mean and needn't be a level. Weight in a distant band can pull a mark far out, and the centre too.", "Densities of states are of both spins, and are converged to about 5%, except beside narrow peaks and in dips. Those at the Fermi level are averaged over about 0.1 eV, so beside a steep edge they take in its tail.", "The rest of the states lies in shells that aren't named, such as most elements' outer s, or in no orbital, as between the atoms. Most metals' empty p shells aren't projected on, so their neighbours' counts and shares take in part of that weight.", "The remaining notes are on the crystal's structure and ground state.", "r²SCAN puts the magnetic metals Cr, Fe and Co too low in energy beside many of their compounds, so one that has been made can seem unstable, most of all where that element is among its competing phases.", "r²SCAN can give a metal moments that are too large, or that the real one lacks, and can choose the wrong order."], "values": {"filled_shells": {"Cr 3d": {"electrons_per_atom": 5.2, "centre_eV": -2.33, "lower_mark_eV": -5.3, "upper_mark_eV": -0.4}, "Fe 3d": {"electrons_per_atom": 7.1, "centre_eV": -2.01, "lower_mark_eV": -4.4, "upper_mark_eV": -0.7}, "Co 3d": {"electrons_per_atom": 7.9, "centre_eV": -2.36, "lower_mark_eV": -4.5, "upper_mark_eV": -0.8}, "Si 3p": {"electrons_per_atom": 3.1, "centre_eV": -4.79, "lower_mark_eV": -6.7, "upper_mark_eV": -2.1}}, "states_at_the_fermi_level_per_eV_per_atom": 0.47, "mean_states_per_eV_per_atom_in_ranges_from_the_fermi_level": {"−1.5 to 0 eV": 1.21, "−0.3 to 0 eV": 0.57, "0 to 0.3 eV": 0.62, "0 to 1.5 eV": 0.55}, "shares_at_the_fermi_level_percent": {"Cr 3d": 51, "Fe 3d": 33, "Si 3p": 6, "Co 3d": 5, "the rest": 5}, "states_at_the_fermi_level_per_eV_per_atom_of_its_element": {"Cr 3d": 0.96, "Fe 3d": 0.62, "Co 3d": 0.085, "Si 3p": 0.11}}, "structure": {"cell": {"a": 5.568}, "sites": [["Cr", "4a", 0, 0, 0], ["Fe", "4c", 0.25, 0.25, 0.25], ["Co", "4d", 0.75, 0.75, 0.75], ["Si", "4b", 0.5, 0.5, 0.5]], "relaxed_in": "r²SCAN", "starting_structure": "a calculated one from the Open Quantum Materials Database"}, "ground_state": {"method": "r²SCAN", "program": "our DFT code", "energy_above_hull_meV_per_atom": 138, "magnetic_order": "ferromagnetic"}, "notes_on_the_results": {"notes": ["Within 1.5 eV of the Fermi level the density of states, per eV and atom and averaged over about 0.1 eV, is highest (2.32) at −1.30 eV. It stays above half of that from −2.03 to −1.07 eV, which reaches beyond those 1.5 eV. Within 1.5 eV of the Fermi level it is lowest (0.31) at +0.60 eV."]}, "run_times": {"this_property": ["Our DFT code, r²SCAN single point with density of states (4 atoms, 11×11×11 k-mesh, 20×20×20 k-mesh for the density of states, spin-polarised): 48 s on 4 vCPUs (Intel Xeon)."]}}